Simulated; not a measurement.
{"formula": "WMn2Ni9", "space_group": "P4/mmm", "property": "plasma frequency and Fermi velocity", "method": {"name": "r²SCAN", "program": "The DFT code and BoltzTraP2 26.3.1", "known_error": "In our tests on 28 metals, its plasma frequencies missed the measured ones by 13% in the median and were mostly too high, most of all in the magnets Fe and FeSn, at 1.7 and 2.6 times the measured."}, "notes": ["BoltzTraP2 interpolated the bands from 1273 irreducible k-points. The sums over the Fermi surface are at 300 K, without spin–orbit coupling. The plasma frequency is Drude's, unscreened. All electrons are taken to have one mean free path λ, which isn't calculated. Correlations that make electrons heavier are left out.", "These are the figures of the magnetic order that is given, and can change much with that order.", "The remaining notes are on the crystal's structure and ground state.", "r²SCAN can give a metal moments that are too large, or that the real one lacks, and can choose the wrong order."], "values": {"plasma_frequency_eV": 2.5, "rms_fermi_velocity_1e5_m_per_s": 2.16, "resistivity_times_mean_free_path_1e-16_ohm_m2": 21.1, "lowest_plasma_frequency_eV": 0.91, "highest_plasma_frequency_eV": 2.99, "resistivity_times_mean_free_path_along_best_axis_1e-16_ohm_m2": 14.6, "resistivity_times_mean_free_path_along_worst_axis_1e-16_ohm_m2": 178}, "structure": {"cell": {"a": 3.57, "c": 10.709}, "sites": [["W", "1a", 0, 0, 0], ["Mn", "2g", 0, 0, 0.3382], ["Ni", "1c", 0.5, 0.5, 0], ["Ni", "2e", 0, 0.5, 0.5], ["Ni", "2h", 0.5, 0.5, 0.3325], ["Ni", "4i", 0, 0.5, 0.1657]], "relaxed_in": "r²SCAN", "starting_structure": "a calculated one from the Alexandria database"}, "ground_state": {"method": "r²SCAN", "program": "dft", "energy_above_hull_meV_per_atom": 18, "magnetic_order": "antiferromagnetic"}, "notes_on_the_results": {"notes": ["The plasma frequency is 2.99 eV in the ab plane and 0.91 along c, with a root mean square of 2.50. On their own k-mesh, these sums have 0.58 states per eV and atom at the Fermi level.", "The resistivity times λ is 14.6 × 10⁻¹⁶ Ω m² in the ab plane and 178 along c, with a harmonic mean of 21.1."]}, "run_times": {"this_property": ["r²SCAN single point with band energies, 2 runs (24 atoms, 392 k-points, spin-polarised): 4.2 min (bands at 100 k-points) and 6.2 min (bands at 45 k-points) on 4 vCPUs (Intel Xeon).", "r²SCAN single point with band energies, 4 runs (24 atoms, 392 k-points, spin-polarised): from 5 s (bands at 175 k-points) to 6 s (bands at 160 k-points) on one H100 GPU, summing to 23 s.", "r²SCAN single point with band energies, 15 runs (24 atoms, 392 k-points, spin-polarised): from 73 s (bands at 181 k-points) to 3.7 min (bands at 160 k-points) on 16 vCPUs, summing to 32 min.", "BoltzTraP2, band interpolation and Boltzmann transport, 5 runs (24 atoms): from 7 s (32 bands, 45 irreducible k-points) to 19 s (32 bands, 1,273 irreducible k-points) on 4 vCPUs, summing to 69 s.", "Together these used 9.2 vCPU-hours and 23 s of an H100."]}}